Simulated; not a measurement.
{"formula": "Zr2CrNiIr2Al2", "space_group": "P-4m2", "property": "plasma frequency and Fermi velocity", "method": {"name": "r²SCAN", "program": "The DFT code and BoltzTraP2 26.3.1", "known_error": "In our tests on 28 metals, its plasma frequencies missed the measured ones by 13% in the median and were mostly too high, most of all in the magnets Fe and FeSn, at 1.7 and 2.6 times the measured."}, "notes": ["BoltzTraP2 interpolated the bands from 390 irreducible k-points. The sums over the Fermi surface are at 300 K, without spin–orbit coupling. The plasma frequency is Drude's, unscreened. All electrons are taken to have one mean free path λ, which isn't calculated. Correlations that make electrons heavier are left out.", "These are the figures of the magnetic order that is given, and can change much with that order.", "The remaining notes are on the crystal's structure and ground state.", "r²SCAN puts the magnetic metals Cr, Fe and Co too low in energy beside many of their compounds, so one that has been made can seem unstable, most of all where that element is among its competing phases.", "r²SCAN can give a metal moments that are too large, or that the real one lacks, and can choose the wrong order."], "caution": "Some of these results are doubtful; see the notes after them.", "values": {"plasma_frequency_eV": 2.85, "rms_fermi_velocity_1e5_m_per_s": 5.17, "resistivity_times_mean_free_path_1e-16_ohm_m2": 33.6, "lowest_plasma_frequency_eV": 0.66, "highest_plasma_frequency_eV": 4.85, "resistivity_times_mean_free_path_along_best_axis_1e-16_ohm_m2": 12.0, "resistivity_times_mean_free_path_along_worst_axis_1e-16_ohm_m2": 344, "spin_polarisation_of_current_percent": 99}, "structure": {"cell": {"a": 4.316, "c": 6.685}, "sites": [["Zr", "2g", 0, 0.5, 0.2558], ["Cr", "1a", 0, 0, 0], ["Ni", "1c", 0.5, 0.5, 0.5], ["Ir", "1b", 0.5, 0.5, 0], ["Ir", "1d", 0, 0, 0.5], ["Al", "2g", 0, 0.5, 0.7415]], "relaxed_in": "r²SCAN", "starting_structure": "a calculated one from the Open Quantum Materials Database"}, "ground_state": {"method": "r²SCAN", "program": "dft", "energy_above_hull_meV_per_atom": 62, "magnetic_order": "ferrimagnetic"}, "notes_on_the_results": {"notes": ["The plasma frequency is 0.66 eV in the ab plane and 4.85 along c, with a root mean square of 2.85.", "The resistivity times λ is 344 × 10⁻¹⁶ Ω m² in the ab plane and 12.0 along c, with a harmonic mean of 33.6.", "The mean plasma frequency is 2.84 eV for the majority spin and 0.23 eV for the minority spin, which add in squares. In these sums the two spins have 0.16 and 0.02 states per eV and atom, with root-mean-square velocities of 5.47 and 1.26 × 10⁵ m/s. With one relaxation time, the current's spin polarisation is 99%, in favour of the majority spin.", "Its free electrons move almost only along one direction. Such a metal often opens a gap by a Peierls distortion, which needs a larger cell or less symmetry than the relaxation allows."]}, "run_times": {"this_property": ["r²SCAN single point with band energies, 5 runs (8 atoms, 640 k-points, spin-polarised): from 16 s (bands at 72 k-points) to 81 s (bands at 320 k-points) on 16 vCPUs, summing to 3.0 min.", "BoltzTraP2, band interpolation and Boltzmann transport, 3 runs (8 atoms): from 5 s (7 bands, 72 irreducible k-points) to 7 s (8 bands, 390 irreducible k-points) on 4 vCPUs (Intel Xeon), summing to 18 s.", "Together these used 49 vCPU-minutes."]}}